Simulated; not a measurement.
{"title": "Selective deposition: a molecule's loss from a full layer of Hhfac [hexafluoroacetylacetone (enol)] on amorphous Si₃N₄ with 4.3 NH₂ and 4.3 NH per nm², by heat", "notation": "A star marks what is bound to the surface. Where an atom or a bond is called the face's, it may be the layer's.", "scope": "Only a few sorts of loss were searched, and “the by-product” is whatever leaves the layer. The molecule's going back as it came isn't among them. A step that takes a proton of the face's was tried only for a molecule with one nearby. No other isomer of what leaves was searched.", "series": [{"series": "Selective deposition: a molecule's loss from a layer of Hhfac [hexafluoroacetylacetone (enol)] on each surface, by heat", "what_changes": "the surface"}, {"series": "Selective deposition: a molecule's loss from a layer of each inhibitor on amorphous Si₃N₄ with 4.3 NH₂ and 4.3 NH per nm², by heat", "what_changes": "the inhibitor"}], "method": {"slab": "The slab was cut from a glass that learned NEP potentials quenched from the melt, and that r²SCAN+rVV10 relaxed to zero stress. Its lower part is held, and the cut bonds there are capped with H. The learned PET-MAD-S 1.6 annealed both the glass and the slab's top, and r²SCAN+rVV10 then chose among several forms. It carries a layer of C₅HO₂F₆ from Hhfac, held by O–Si bonds, in place of some of the face's NH₂ (Hhfac + NH₂* → C₅HO₂F₆* + NH₃), with 2 in the cell, or 1.7 per nm². Learned potentials proposed that packing, and it's full by our own criterion. For each sort of loss up to three molecules were tried, from the half that the potential finds better held (or the nearest pairs, for a disulfide), and the easiest is given. A weaker one may go sooner, and the last ones later. For this record DFT relaxed all but the 39 held atoms of the slab's 127 (Si₃₁C₁₀H₂₆N₄₄O₄F₁₂), in a periodic cell of 10.73 by 10.87 Å at 87° (1.16 nm²) that is 27.5 Å high.", "dft": "Plane-wave PAW DFT, with a cutoff of 570 eV (around which the plane waves fade out), the Γ point alone, Gaussian smearing of 0.01 eV and a dipole correction. Each gas is one molecule in a box, at the same cutoff. Structures were converged on r²SCAN+rVV10's own forces, to 0.03 eV/Å unless a doubt says otherwise, by our optimiser, in which a learned potential only chooses the next point. Each energy is then a single point with a search for lower electronic states, magnetic ones included. The values in HSE06-D3(BJ), optB88-vdW, rev-vdW-DF2 and ωB97M-V are such single points on r²SCAN+rVV10's structures, and not those methods' own minima or saddles.", "search_for_reactions": "The sorts of reaction were chosen by rule, from the molecule's groups and the face's sites. Each was searched with the potential PET-MAD (PET-MAD-S 1.6, learned from r²SCAN without spin), with D3(BJ) added, from many conformers at a few sites of each kind, by climbing from half-made bonds and by driving them. DFT followed the likeliest paths of the likeliest sorts, going by their tops and by how firmly their products are held. A product is its own path's, and a lower one may lie at another site. A saddle has a negative curvature in DFT, and was followed down on both sides. No barrier was searched for between the layer and a path's own start. A lower path, or another reaction altogether, may exist.", "warnings": "The optimiser's points go through the program's interface for dynamics, which can warn of a trajectory's energy whenever the search jumps to an unrelated structure. A real change of electronic state at a given structure shows against its single point, and is then listed as a doubt.", "states": "All of these are r²SCAN+rVV10's, unless a key names another method. An atom's number is its place in the cell, and a bonded neighbour is any atom within about 1.3 times the sum of the covalent radii, which at a saddle can be a mere contact. Energies count from the surface before the step, with any arriving gas far away. An imaginary wavenumber is from DFT's curvature along a direction that the optimiser's model gave, so its size is a lower limit. A slab's gap and edges are those of the whole thin slab at its k-points, surface states and underside included, so they aren't the material's own. Where a molecule has no bound empty level, its LUMO is a state of its box. The dipole is the whole cell's, and is positive where its positive end is on top. Lists of vibrations hold the other atoms still, and so can give a smaller imaginary one. Positions are those of the molecule and the atoms that hold it, with the vacuum along +z."}, "known_errors": ["This method's transition states missed our check against measurements: r²SCAN+rVV10 put 18 of 19, mostly of small molecules on silicon and metals, lower against the gas than experiments do, and was off by 0.38 eV on average (76% of their mean size, or 3.7 decades in a rate at 250 °C), and rev-vdW-DF2 by 0.30 eV (59%). A second check judged r²SCAN+rVV10's mean errors by pass marks that we fixed beforehand. Its measurements are mostly of small molecules, and its desorptions mostly of weakly bound ones, near 200 K. The 55 free-energy barriers to desorption from metals were 22% off, mostly too high, which passes, but is no better than guessing one value for all (rev-vdW-DF2 was 30% off, mostly too low, and misses). Without Au and Ag r²SCAN+rVV10's error is 32%, which would miss. The 31 on bare oxides and graphite were 18% off, which passes (rev-vdW-DF2 was 29% off, and misses). The 20 prefactors of desorption were 1.5 decades off, mostly too high, which only just passes, but is no better than guessing one value for all. The 16 free-energy barriers to a first reaction on metals were 26% off, mostly too low, which misses (rev-vdW-DF2 was 26% off, mostly too low, and misses). The 14 free-energy barriers to a layer's decomposition on metals were 51% off, mostly too high, which misses, and is no better than guessing one value for all (rev-vdW-DF2 was 50% off, and misses). The worst was four times too high, in a perfect layer that left its fragments no free site, and 3 more layers gave no value. The 10 chances that a precursor reacts at a collision were 4.2 decades off, too high in 8, which misses, and is no better than guessing one value for all (rev-vdW-DF2 was 4.0 decades off, too high in 8, and misses). About half of those references are our estimates from the dose that saturates a face, whereas the calculation is for its best site. The 12 chances that H₂ or CH₄ reacts at a collision with a metal were 1.6 decades off, too high in 12, which passes (rev-vdW-DF2 was 1.0 decades off, too high in 10, and passes). The 43 full layers' densities were 27% off, which misses. On metals the outcome was right for 42 of 43 molecules that react on heating, and 18 of 27 that leave whole, which misses. Another 5 of its slowest cases hadn't ended. No rate was checked for a precursor of Mo, Ru or Hf, on a native oxide, or for any precursor on a layer.", "Outside the rates, energies are electronic ones, extrapolated to no smearing, with no zero-point, thermal or entropy terms and no spin–orbit coupling. They hold for this slab and coverage, and the slab's size wasn't varied for this case.", "The layer is one small, perfect patch, and its neighbours' rearranging adds noise to every energy. A molecule beside a gap, a step or an earlier loss may go much sooner. One that has made further bonds to the face or to its neighbours, which this layer leaves out, may go much later.", "These are calculated steps on ideal slabs, and no forecast of whether or where a film grows, even where the methods agree. A rule that we built on such steps called 22 of 50 published cases of selective deposition rightly (44%), where always saying “no selectivity” gets 25.", "The Si₃N₄ slab isn't in its lowest form. The values here count from the slab as it was prepared, unless they say otherwise."], "doubts": ["This is one patch of 1.2 nm² of one glass, whose sites differ from each other and from other patches'. Its top has tetrahedra that share an edge, which may be unusually reactive."], "reactions": [{"sort": "leaving with a proton of the face's", "equation": "C₅HF₆O₂* + H* → Hhfac", "reacting_bonds": {"where_the_path's_search_began": "with the proton of an NH₂ bonded to one Si, for the first molecule that was tried", "bonds_to_form": ["H93–O104", "N91–Si71"], "bonds_to_break": ["N91–H93", "O104–Si71"]}, "outcome": "One saddle was found on the path.", "values": [{"quantity": "energy of the highest saddle, from the surface before it", "eV": {"r²SCAN+rVV10": 3.82, "HSE06-D3(BJ)": 3.85, "optB88-vdW": 3.62, "rev-vdW-DF2": 3.54, "ωB97M-V": 3.95}, "agreement": "The slab's 5 methods with dispersion agree on the sign, and span 0.41 eV, or 11% of r²SCAN+rVV10's value."}, {"quantity": "reaction energy with all the products on the surface, from the surface before it", "eV": {"r²SCAN+rVV10": 3.36, "HSE06-D3(BJ)": 3.39, "optB88-vdW": 3.2, "rev-vdW-DF2": 3.11, "ωB97M-V": 3.51}, "agreement": "The slab's 5 methods with dispersion agree on the sign, and span 0.40 eV, or 12% of r²SCAN+rVV10's value."}, {"quantity": "reaction energy with the by-product in the gas, from the surface before it", "eV": {"r²SCAN+rVV10": 4.19, "HSE06-D3(BJ)": 4.08, "optB88-vdW": 4.16, "rev-vdW-DF2": 3.77, "ωB97M-V": 4.38}, "agreement": "The slab's 5 methods with dispersion agree on the sign, and span 0.61 eV, or 15% of r²SCAN+rVV10's value."}, {"quantity": "desorption energy of the by-product, which includes the surface's relaxation afterwards, with no barrier searched for", "eV": {"r²SCAN+rVV10": 0.83, "HSE06-D3(BJ)": 0.69, "optB88-vdW": 0.96, "rev-vdW-DF2": 0.66, "ωB97M-V": 0.87}, "agreement": "The slab's 5 methods with dispersion agree on the sign, and span 0.30 eV, or 36% of r²SCAN+rVV10's value."}], "states": [{"state": "the path's start", "is": "a minimum", "energy_eV": 0.03, "lengths_Å": {"H93–O104": 2.57, "N91–Si71": 3.51, "N91–H93": 1.02, "O104–Si71": 1.69}}, {"state": "the saddle", "is": "a saddle", "energy_eV": 3.82, "lengths_Å": {"H93–O104": 0.99, "N91–Si71": 1.88, "N91–H93": 2.04, "O104–Si71": 3.31}, "angles_deg": {"N91–H93–O104": 129, "Si71–O104–H93": 68, "H93–N91–Si71": 103, "O104–Si71–N91": 57}, "imaginary_wavenumber_per_cm": 131, "bonded_neighbours_Å": {"Si71": "N66 1.73, N58 1.74, N70 1.82, N91 1.88", "N91": "H92 1.02, Si71 1.88, Si61 1.89", "H93": "O104 0.99", "O104": "H93 0.99, C103 1.31"}, "bader_charges_e": {"Si71": 3.1, "N91": -1.84, "H93": 0.66, "O104": -1.18}, "gap_eV": {"r²SCAN+rVV10": 1.39, "HSE06-D3(BJ)": 2.4}, "dipole_e_Å": -0.1}, {"state": "the path's end", "is": "a minimum", "energy_eV": 3.36, "lengths_Å": {"H93–O104": 1.02, "N91–Si71": 1.81, "N91–H93": 3.0, "O104–Si71": 3.79}, "bonded_neighbours_Å": {"Si71": "N58 1.74, N66 1.75, N91 1.81, N70 1.83, Si61 2.55", "N91": "H92 1.02, Si71 1.81, Si61 1.84", "H93": "O104 1.02", "O104": "H93 1.02, C103 1.31"}, "bader_charges_e": {"Si71": 3.12, "N91": -1.89, "H93": 0.66, "O104": -1.17}, "gap_eV": {"r²SCAN+rVV10": 1.34, "HSE06-D3(BJ)": 2.34}, "dipole_e_Å": 0.03, "other_bonds_since_the_reactants": "Si61–Si71 formed"}, {"state": "the surface after the step", "is": "a minimum", "lengths_Å": {"N91–Si71": 1.8}, "bonded_neighbours_Å": {"Si71": "N58 1.74, N66 1.75, N91 1.80, N70 1.83, Si61 2.55", "N91": "H92 1.01, Si71 1.80, Si61 1.83"}, "bader_charges_e": {"Si71": 3.13, "N91": -1.9}, "gap_eV": {"r²SCAN+rVV10": 1.27, "HSE06-D3(BJ)": 2.27}, "band_edges_from_the_vacuum_eV": {"r²SCAN+rVV10": {"highest_filled": -5.14, "lowest_empty": -3.88}, "HSE06-D3(BJ)": {"highest_filled": -5.74, "lowest_empty": -3.47}}, "dipole_e_Å": 0.14, "other_bonds_since_the_reactants": "Si61–Si71 formed"}, {"state": "the leaving gas", "is": "a molecule of C₅H₂O₂F₆", "lengths_Å": {"H93–O104": 1.02}, "bonded_neighbours_Å": {"H93": "O104 1.02", "O104": "H93 1.02, C103 1.30"}, "bader_charges_e": {"H93": 0.65, "O104": -1.16}, "homo_lumo_gap_eV": {"r²SCAN+rVV10": 3.72, "HSE06-D3(BJ)": 4.62}}], "vibrations_at_its_top": {"method": "r²SCAN+rVV10, harmonic, with imaginary wavenumbers written as negative", "moving_atoms": "C5H3F6NO2Si", "zero_point_energy_less_the_reactants_eV": -0.06, "wavenumbers_per_cm": [3424, 3286, 3238, 1709, 1618, 1473, 1397, 1293, 1251, 1177, 1159, 1139, 1132, 1128, 1077, 1055, 932, 839, 811, 773, 739, 728, 718, 672, 654, 588, 584, 569, 537, 525, 505, 488, 440, 435, 417, 365, 329, 325, 305, 271, 249, 235, 194, 133, 114, 93, 64, 54, 46, 38, 32, 26, 17, -137]}, "positions_Å": {"the saddle": "N58 -0.16 1.31 11.88; Si61 -1.08 2.68 12.28; N66 2.19 2.78 12.63; N70 2.21 0.11 13.31; Si71 1.08 1.52 13.07; N91 -0.30 2.41 13.99; H92 -0.87 1.73 14.49; H93 0.37 2.49 15.91; O100 -1.22 1.23 16.48; C101 -0.57 0.21 16.67; C102 0.85 0.10 16.67; C103 1.65 1.19 16.50; O104 1.30 2.43 16.25; C105 3.16 1.08 16.64; F106 3.78 1.72 15.64; F107 3.58 -0.19 16.63; F108 3.56 1.64 17.79; C109 -1.40 -1.06 17.00; F110 -2.03 -0.90 18.17; F111 -2.33 -1.27 16.06; F112 -0.64 -2.17 17.09; H113 1.32 -0.86 16.83", "the surface after the step": "N58 -0.15 1.30 11.90; Si61 -1.06 2.67 12.32; N66 2.22 2.79 12.65; N70 2.22 0.11 13.31; Si71 1.09 1.53 13.11; N91 -0.27 2.37 13.94; H92 -0.11 3.13 14.60"}}], "rates": {"about": "Rates are by transition-state theory, from each named method's energies on r²SCAN+rVV10's structures, with a value for each temperature. The spread is the range of the methods' logarithms. rev-vdW-DF2 and optB88-vdW are close kin, so their agreement shows little. Gases are ideal, with their translation, rigid rotation, symmetry number and spin. Calculated vibrations are r²SCAN+rVV10's harmonic ones, of the whole molecule and of the surface's light atoms that it engages. A small imaginary one counts as real, and any under 50 cm⁻¹ is raised to that. Every site is taken to cover 0.2 nm², to match the calculated one, to ignore its neighbours and to trap each molecule that strikes it while it's empty. Desorption follows from that by detailed balance. “At once” marks a constant over kT/h, about 10¹³ s⁻¹, where this theory fails and no spread is given. A reaction's rate is how fast an unreacted site is converted for good, if that were its only reaction. A layer's group that leaves as a molecule counts as lost only once it's in the gas. Tunnelling, other conformers and a weakly bound molecule's free gliding are left out, so the spread isn't the whole error. These are single steps on an ideal face, and not rates of growth.", "celsius": [150, 250, 350, 450], "reactions": [{"equation": "C₅HF₆O₂* + H* → Hhfac", "vibrations": "calculated", "over_its_transition_state": {"log10_prefactor_per_second_at_250_C": 13.3, "arrhenius_activation_energy_eV_at_250_C": {"r²SCAN+rVV10": 3.78, "rev-vdW-DF2": 3.51, "optB88-vdW": 3.59, "HSE06-D3(BJ)": 3.81, "ωB97M-V": 3.91}, "log10_rate_constant_per_second": {"r²SCAN+rVV10": [-31.7, -23.1, -17.3, -13.1], "rev-vdW-DF2": [-28.5, -20.5, -15.1, -11.2], "optB88-vdW": [-29.4, -21.3, -15.7, -11.7], "HSE06-D3(BJ)": [-32.1, -23.4, -17.5, -13.3], "ωB97M-V": [-33.3, -24.4, -18.3, -14.0], "spread": [4.8, 3.9, 3.2, 2.8]}}, "log10_reverse_rate_constant_per_second": {"r²SCAN+rVV10": [7.6, 8.6, 9.3, 9.8], "rev-vdW-DF2": [7.8, 8.8, 9.5, 9.9], "optB88-vdW": [7.9, 8.9, 9.5, 10.0], "HSE06-D3(BJ)": [7.6, 8.6, 9.3, 9.8], "ωB97M-V": [7.9, 8.8, 9.5, 10.0], "spread": [0.3, 0.3, 0.2, 0.2]}, "desorption_of_its_by_product": {"log10_prefactor_per_second_at_250_C": 17.6, "arrhenius_activation_energy_eV_at_250_C": {"r²SCAN+rVV10": 0.72, "rev-vdW-DF2": 0.55, "optB88-vdW": 0.85, "HSE06-D3(BJ)": 0.58, "ωB97M-V": 0.76}, "log10_rate_constant_per_second": {"r²SCAN+rVV10": [9.0, 10.6, 11.7, 12.5], "rev-vdW-DF2": [11.0, 12.3, 13.1, "at once"], "optB88-vdW": [7.4, 9.3, 10.6, 11.6], "HSE06-D3(BJ)": [10.6, 12.0, 12.8, "at once"], "ωB97M-V": [8.5, 10.2, 11.4, 12.2], "spread": [3.6, 3.0, 2.5, null]}}, "log10_rate_per_site_per_second": {"r²SCAN+rVV10": [-31.8, -23.1, -17.3, -13.1], "rev-vdW-DF2": [-28.5, -20.5, -15.1, -11.2], "optB88-vdW": [-30.1, -21.4, -15.8, -11.7], "HSE06-D3(BJ)": [-32.1, -23.4, -17.5, -13.3], "ωB97M-V": [-33.4, -24.4, -18.4, -14.0], "spread": [4.9, 3.9, 3.3, 2.8]}}]}, "run_times": ["r²SCAN+rVV10 relaxation, with the learned potential PET-MAD choosing the steps, 2 runs (112 to 127 atoms): 62 to 76 s each on 16 vCPUs (AMD EPYC).", "r²SCAN+rVV10 single point, with a search for lower electronic states, 5 runs (112 to 127 atoms): 95 to 302 s each on 16 vCPUs (AMD EPYC, Intel Xeon).", "search for the step's paths with the learned potential PET-MAD and D3(BJ) (127 atoms): 6,293 s on 32 vCPUs (AMD EPYC).", "r²SCAN+rVV10 search for saddles and their ends in the DFT code, with the learned potential PET-MAD choosing the steps (127 atoms): 1,304 s on 16 vCPUs (AMD EPYC).", "r²SCAN+rVV10 relaxation of a molecule in the DFT code, with the learned potential PET-MAD choosing the steps (15 atoms): 73 s on 8 vCPUs (AMD EPYC).", "r²SCAN+rVV10 single point of a molecule in the DFT code, with a search for lower electronic states (15 atoms): 62 s on 8 vCPUs (AMD EPYC).", "rev-vdW-DF2 single point of a molecule in the DFT code, with a search for lower electronic states (15 atoms): 46 s on 8 vCPUs (AMD EPYC).", "optB88-vdW single point of a molecule in the DFT code, with a search for lower electronic states (15 atoms): 40 s on 8 vCPUs (AMD EPYC).", "HSE06-D3(BJ) single point of a molecule in the DFT code, with a search for lower electronic states (15 atoms): 10 s on one H200.", "ωB97M-V single point of a molecule in the DFT code, with a search for lower electronic states (15 atoms): 16 s on one H200.", "rev-vdW-DF2 single point, with a search for lower electronic states (127 atoms): 66 s on 16 vCPUs (AMD EPYC).", "optB88-vdW single point, with a search for lower electronic states (127 atoms): 50 s on 16 vCPUs (AMD EPYC).", "HSE06-D3(BJ) single point, with a search for lower electronic states (127 atoms): 16 s on one H200.", "ωB97M-V single point, with a search for lower electronic states (127 atoms): 37 s on one H200.", "rev-vdW-DF2 single points on 3 structures in the DFT code, with a search for lower electronic states (127 atoms): 206 s on 16 vCPUs (Intel Xeon).", "optB88-vdW single points on 3 structures in the DFT code, with a search for lower electronic states (127 atoms): 165 s on 16 vCPUs (AMD EPYC).", "HSE06-D3(BJ) single points on 3 structures in the DFT code, with a search for lower electronic states (127 atoms): 37 s on one H200.", "ωB97M-V single points on 3 structures in the DFT code, with a search for lower electronic states (127 atoms): 126 s on one H200.", "r²SCAN+rVV10 force constants by finite differences in the DFT code, 7 runs (112 to 127 atoms): 322 to 773 s each on 16 vCPUs (AMD EPYC, Intel Xeon).", "r²SCAN+rVV10 force constants by finite differences in the DFT code (15 atoms): 1,223 s on 8 vCPUs (Intel Xeon)."]}